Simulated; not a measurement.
{"formula": "KDyVCl6", "space_group": "P-31c", "property": "electric field gradients and quadrupole couplings", "method": {"name": "r²SCAN+U+rVV10 (U = 1 eV on V)", "program": "our DFT code", "known_error": "In our tests on 74 crystals, none a known magnet or with a U, 83 quadrupole couplings lay typically 10% from the measured ones, but small ones can be far off, and in four salts with nearly degenerate d orbitals Fe's Mössbauer splittings were mostly 1.6 to 3 times too large."}, "notes": ["The gradients are for atoms at rest. Vzz is the tensor's principal value of largest size. A coupling is the size of eQVzz/h, for the isotope's tabulated quadrupole moment Q (Stone, IAEA, INDC(NDS)-0833, 2021).", "The gradients are those of the magnetic state, whose order, uneven filling of the orbitals or slight distortion can give a site a gradient or an asymmetry that the structure's symmetry forbids. Where it makes a site's atoms differ, the largest is given. An NQR line leaves out the hyperfine field of that order, which would split it.", "Any hyperfine field from the 4f moments of Dy is left out.", "The remaining notes are on the crystal's structure and ground state.", "Dy is calculated as trivalent, with its 4f electrons held in the core, so their moment and levels are left out. Its PAW file is pslibrary's, regenerated with an added f projector that was set by agreement with VASP.", "In our tests on five chlorides and bromides, the gap in r²SCAN with a U was up to 1.5 eV too narrow.", "r²SCAN+U+rVV10 can choose the wrong magnetic order, or give one to a crystal that really has none."], "caution": "The crystal's structure or ground state is in some doubt; see the notes after the results.", "values": {"sites": {"K": {"Vzz_1e21_V_per_m2": -0.63, "asymmetry": 0.0, "isotope": "39K", "quadrupole_coupling_size_MHz": 0.916, "highest_NQR_line_MHz": 0.458}, "Dy": {"Vzz_1e21_V_per_m2": null}, "V": {"Vzz_1e21_V_per_m2": -0.159, "asymmetry": 0.0, "isotope": "51V", "quadrupole_coupling_size_MHz": 0.2, "highest_NQR_line_MHz": 0.043}, "Cl": {"Vzz_1e21_V_per_m2": -5.07, "asymmetry": 0.67, "Vzz_axis": "at 90° to its shortest bond (to V)", "isotope": "35Cl", "quadrupole_coupling_size_MHz": 10.0, "highest_NQR_line_MHz": 5.37}}}, "structure": {"cell": {"a": 6.629, "c": 13.4}, "sites": [["K", "2b", 0, 0, 0], ["Dy", "2c", "1/3", "2/3", 0.25], ["V", "2d", "2/3", "1/3", 0.25], ["Cl", "12i", 0.0151, 0.3734, 0.6406]], "relaxed_in": "r²SCAN+U+rVV10 (U = 1 eV on V)", "starting_structure": "a calculated one from the Alexandria database"}, "ground_state": {"method": "r²SCAN+U+rVV10", "program": "our DFT code", "energy_above_hull_meV_per_atom": 29, "magnetic_order_without_4f_moments": "ferromagnetic", "kind_of_order_is_decided_in_this_method": false}, "notes_on_the_results": {"notes": ["In 10²¹ V/m², Vzz comes out as +2.7 (asymmetry 0.00) at Dy. That isn't given as a value, since the 4f electrons are frozen as a round shell, which leaves out their own gradient.", "By Löwdin's projections, Cl's p orbital along the axis of Vzz holds 1.91 electrons, and the two across it 1.82 each on average. These counts move charge from anions to cations, so they compare only between sites with like neighbours, and to about 0.03 electron. In our tests an imbalance of under 0.2 electron followed the gradient poorly.", "The remaining notes are on the crystal's structure and ground state.", "The magnetic order is undecided, since the lowest states are too close to rank with confidence."]}, "run_times": {"this_property": ["Our DFT code, r²SCAN+U+rVV10 single point with electric field gradients (18 atoms, 108 k-points, spin-polarised): 16 s on 16 vCPUs (AMD EPYC).", "Our DFT code, r²SCAN+U+rVV10 single point (18 atoms, 108 k-points, spin-polarised): 21 s on 16 vCPUs (AMD EPYC).", "Together these used 9.9 vCPU-minutes."]}}